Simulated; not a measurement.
{"series": "Wet etching of Ti(OSiH₃)₂(OH)–OSiH₃, with 3 further water molecules", "what_changes": "the etchant", "about": "These values are gathered from the members' own records, and the series may have further members that aren't given here. A pair of members is compared in the methods that have both. The methods disagree on it if two put it in opposite orders, each by more than any stated margin, and it's otherwise too close to tell if one is within that margin. Signs are counted likewise. A percentage is null where the mean size is within the margin. Agreement between methods doesn't show that they're right.", "quantities": [{"quantity": "the free-energy barrier at 25 °C, in kJ/mol, as the largest rise from the separate reactants, their complex or an intermediate", "methods_and_checks": ["Each cluster is a free molecule, whose name gives the bond that breaks after a dash, or as atoms 1 and 2 of its SMILES, and one step's rate isn't a film's etch rate. The functionals' values are def2-TZVPD single points by PySCF 2.15.1, in SMD water unless another continuum is named, on B3LYP-D4's structures, which a learned potential proposed, and with B3LYP-D4's vibrations. Any CCSD(T) is Psi4 1.11's DLPNO, with MP2's correction to the basis limit and ωB97M-V's solvation. The separate reactants are the cluster alone, and the etchant with its waters, each at 1 mol/L but for water, which is pure. Every method's barrier is along the path whose top is the lowest found by ωB97M-V, though it may start from a minimum beside that path, and every method's highest free energy is on that same path, which needn't be the lowest by the other methods. These calculations missed their check against measurements. ωB97M-V's barriers are 13 kJ/mol (17%) off on average for molecules in water, and order 49 of 53 clearly different pairs rightly, but its differences are about as far off as the measured ones are large. Against films' etch rates it's 27 kJ/mol (30%) off for Si, Ge and their compounds, and 44 (54%) too low for metals' oxides. It orders only 24 of 35 clear pairs of films rightly, and wrongly makes nitride faster than silica in dilute HF, and Ge slower than Si in H₂O₂.", "A metal starts with at most four neighbours here, fewer than it has in many solids, and so may react far more easily than its film. Its levels include its uptake of water, which is taken to be fast, so they aren't like for like with a nonmetal's. It can take up only the case's own few waters, which it shares with any second metal, so it may still have too few.", {"for": ["OH⁻", "H₃O⁺ (hydrolysis)"], "about": "Water's own path also runs in such a bath, so a barrier above water's doesn't mean that this etchant slows the step."}, {"for": ["HF with H₃O⁺", "HCl"], "about": "The etchant's parts start together, and the cost of bringing them together from a dilute bath is left out."}], "members": [{"member": "water", "note": "Hydrolysis.", "ωB97M-V": 50.2, "PBE0-D3(BJ)": 51.2, "r²SCAN-D4": 45.5, "LC-ωPBE-D3(BJ)": 52.1, "ωB97M-V in C-PCM": 48.8}, {"member": "OH⁻", "note": "Hydrolysis.", "ωB97M-V": 30.0, "PBE0-D3(BJ)": 26.8, "r²SCAN-D4": 28.5, "LC-ωPBE-D3(BJ)": 29.8, "ωB97M-V in C-PCM": 21.6}, {"member": "H₃O⁺ (hydrolysis)", "note": "Hydrolysis.", "ωB97M-V": 57.2, "PBE0-D3(BJ)": 58.1, "r²SCAN-D4": 54.9, "LC-ωPBE-D3(BJ)": 53.9, "ωB97M-V in C-PCM": 61.4}, {"member": "HF", "note": "Binding first.", "ωB97M-V": 51.7, "PBE0-D3(BJ)": 46.7, "r²SCAN-D4": 45.9, "LC-ωPBE-D3(BJ)": 49.6, "ωB97M-V in C-PCM": 53.2}, {"member": "F⁻", "note": "Binding first. Its record lists a doubt.", "ωB97M-V": 41.2, "PBE0-D3(BJ)": 32.1, "r²SCAN-D4": 33.9, "LC-ωPBE-D3(BJ)": 32.3, "ωB97M-V in C-PCM": 56.6}, {"member": "HF₂⁻", "note": "Binding first. Its record lists a doubt.", "ωB97M-V": 45.3, "PBE0-D3(BJ)": 39.9, "r²SCAN-D4": 43.3, "LC-ωPBE-D3(BJ)": 41.9, "ωB97M-V in C-PCM": 47.2}, {"member": "HF with H₃O⁺", "note": "Binding first. Its zero leaves out the coming together of HF and H₃O⁺ from a dilute bath, whose free energy is +21 kJ/mol by ωB97M-V at 1 mol/L, from three waters round each.", "ωB97M-V": 37.5, "PBE0-D3(BJ)": 30.4, "r²SCAN-D4": 31.4, "LC-ωPBE-D3(BJ)": 36.3, "ωB97M-V in C-PCM": 37.2}, {"member": "H₃PO₄", "note": "Binding first. Its record lists a doubt.", "ωB97M-V": 53.0, "PBE0-D3(BJ)": 36.8, "r²SCAN-D4": 50.7, "LC-ωPBE-D3(BJ)": 43.5, "ωB97M-V in C-PCM": 58.9}, {"member": "HCl", "note": "Binding first. Its zero leaves out the coming together of Cl⁻ and H₃O⁺ from a dilute bath, whose free energy is +22 kJ/mol by ωB97M-V at 1 mol/L, from three waters round each.", "ωB97M-V": 56.4, "PBE0-D3(BJ)": 48.6, "r²SCAN-D4": 53.1, "LC-ωPBE-D3(BJ)": 50.3, "ωB97M-V in C-PCM": 61.6}, {"member": "H₂O₂, keeping its O–O bond", "note": "Binding first.", "ωB97M-V": 44.8, "PBE0-D3(BJ)": 43.9, "r²SCAN-D4": 21.5, "LC-ωPBE-D3(BJ)": 46.7, "ωB97M-V in C-PCM": 47.6}], "agreement": {"margin": 4.0, "all methods": {"on_each_member's_sign": {"agree": 10, "disagree": 0}, "on_each_pair's_order": {"agree": 18, "disagree": 10, "too_close_to_tell": 17}}, "PBE0-D3(BJ) against ωB97M-V": {"on_each_member's_sign": {"agree": 10, "disagree": 0}, "on_each_pair's_order": {"agree": 31, "disagree": 1, "too_close_to_tell": 13}, "mean_difference": -5.28, "mean_absolute_difference_as_percent_of_the_mean_size": 12.1, "mean_absolute_difference_in_changes_between_members_as_percent_of_their_mean_size": 58.8}, "r²SCAN-D4 against ωB97M-V": {"on_each_member's_sign": {"agree": 10, "disagree": 0}, "on_each_pair's_order": {"agree": 32, "disagree": 2, "too_close_to_tell": 11}, "mean_difference": -5.86, "mean_absolute_difference_as_percent_of_the_mean_size": 12.5, "mean_absolute_difference_in_changes_between_members_as_percent_of_their_mean_size": 57.2}, "LC-ωPBE-D3(BJ) against ωB97M-V": {"on_each_member's_sign": {"agree": 10, "disagree": 0}, "on_each_pair's_order": {"agree": 29, "disagree": 0, "too_close_to_tell": 16}, "mean_difference": -3.09, "mean_absolute_difference_as_percent_of_the_mean_size": 8.2, "mean_absolute_difference_in_changes_between_members_as_percent_of_their_mean_size": 46.7}, "ωB97M-V in C-PCM against ωB97M-V": {"on_each_member's_sign": {"agree": 10, "disagree": 0}, "on_each_pair's_order": {"agree": 30, "disagree": 2, "too_close_to_tell": 13}, "mean_difference": 2.68, "mean_absolute_difference_as_percent_of_the_mean_size": 10.1, "mean_absolute_difference_in_changes_between_members_as_percent_of_their_mean_size": 65.4}}}, {"quantity": "the path's highest free energy above the separate reactants at 25 °C, in kJ/mol", "methods_and_checks": ["Each cluster is a free molecule, whose name gives the bond that breaks after a dash, or as atoms 1 and 2 of its SMILES, and one step's rate isn't a film's etch rate. The functionals' values are def2-TZVPD single points by PySCF 2.15.1, in SMD water unless another continuum is named, on B3LYP-D4's structures, which a learned potential proposed, and with B3LYP-D4's vibrations. Any CCSD(T) is Psi4 1.11's DLPNO, with MP2's correction to the basis limit and ωB97M-V's solvation. The separate reactants are the cluster alone, and the etchant with its waters, each at 1 mol/L but for water, which is pure. Every method's barrier is along the path whose top is the lowest found by ωB97M-V, though it may start from a minimum beside that path, and every method's highest free energy is on that same path, which needn't be the lowest by the other methods. These calculations missed their check against measurements. ωB97M-V's barriers are 13 kJ/mol (17%) off on average for molecules in water, and order 49 of 53 clearly different pairs rightly, but its differences are about as far off as the measured ones are large. Against films' etch rates it's 27 kJ/mol (30%) off for Si, Ge and their compounds, and 44 (54%) too low for metals' oxides. It orders only 24 of 35 clear pairs of films rightly, and wrongly makes nitride faster than silica in dilute HF, and Ge slower than Si in H₂O₂.", "A metal starts with at most four neighbours here, fewer than it has in many solids, and so may react far more easily than its film. Its levels include its uptake of water, which is taken to be fast, so they aren't like for like with a nonmetal's. It can take up only the case's own few waters, which it shares with any second metal, so it may still have too few.", {"for": ["OH⁻", "H₃O⁺ (hydrolysis)"], "about": "Water's own path also runs in such a bath, so a barrier above water's doesn't mean that this etchant slows the step."}, {"for": ["HF with H₃O⁺", "HCl"], "about": "The etchant's parts start together, and the cost of bringing them together from a dilute bath is left out."}], "members": [{"member": "water", "ωB97M-V": 50.2, "PBE0-D3(BJ)": 51.2, "r²SCAN-D4": 45.5, "LC-ωPBE-D3(BJ)": 52.1, "ωB97M-V in C-PCM": 48.8}, {"member": "OH⁻", "ωB97M-V": -1.0, "PBE0-D3(BJ)": 6.6, "r²SCAN-D4": -1.2, "LC-ωPBE-D3(BJ)": 4.3, "ωB97M-V in C-PCM": -5.8}, {"member": "H₃O⁺ (hydrolysis)", "ωB97M-V": 50.7, "PBE0-D3(BJ)": 58.1, "r²SCAN-D4": 53.1, "LC-ωPBE-D3(BJ)": 53.9, "ωB97M-V in C-PCM": 53.8}, {"member": "HF", "ωB97M-V": 31.8, "PBE0-D3(BJ)": 33.5, "r²SCAN-D4": 23.6, "LC-ωPBE-D3(BJ)": 34.7, "ωB97M-V in C-PCM": 35.5}, {"member": "F⁻", "ωB97M-V": 30.9, "PBE0-D3(BJ)": 32.1, "r²SCAN-D4": 19.7, "LC-ωPBE-D3(BJ)": 32.3, "ωB97M-V in C-PCM": 37.2}, {"member": "HF₂⁻", "ωB97M-V": 30.1, "PBE0-D3(BJ)": 39.7, "r²SCAN-D4": 19.6, "LC-ωPBE-D3(BJ)": 41.9, "ωB97M-V in C-PCM": 26.6}, {"member": "HF with H₃O⁺", "ωB97M-V": 6.5, "PBE0-D3(BJ)": 22.8, "r²SCAN-D4": 13.6, "LC-ωPBE-D3(BJ)": 16.7, "ωB97M-V in C-PCM": 6.6}, {"member": "H₃PO₄", "ωB97M-V": 30.6, "PBE0-D3(BJ)": 24.9, "r²SCAN-D4": 23.0, "LC-ωPBE-D3(BJ)": 27.1, "ωB97M-V in C-PCM": 28.6}, {"member": "HCl", "ωB97M-V": 28.7, "PBE0-D3(BJ)": 36.7, "r²SCAN-D4": 33.1, "LC-ωPBE-D3(BJ)": 29.1, "ωB97M-V in C-PCM": 28.2}, {"member": "H₂O₂, keeping its O–O bond", "ωB97M-V": 44.8, "PBE0-D3(BJ)": 43.9, "r²SCAN-D4": 21.5, "LC-ωPBE-D3(BJ)": 46.7, "ωB97M-V in C-PCM": 47.6}], "agreement": {"margin": 4.0, "all methods": {"on_each_member's_sign": {"agree": 9, "disagree": 1}, "on_each_pair's_order": {"agree": 27, "disagree": 6, "too_close_to_tell": 12}}, "PBE0-D3(BJ) against ωB97M-V": {"on_each_member's_sign": {"agree": 9, "disagree": 0, "too_close_to_tell": 1}, "on_each_pair's_order": {"agree": 33, "disagree": 0, "too_close_to_tell": 12}, "mean_difference": 4.62, "mean_absolute_difference_as_percent_of_the_mean_size": 19.5, "mean_absolute_difference_in_changes_between_members_as_percent_of_their_mean_size": 38.7}, "r²SCAN-D4 against ωB97M-V": {"on_each_member's_sign": {"agree": 9, "disagree": 0, "too_close_to_tell": 1}, "on_each_pair's_order": {"agree": 29, "disagree": 1, "too_close_to_tell": 15}, "mean_difference": -5.18, "mean_absolute_difference_as_percent_of_the_mean_size": 26.1, "mean_absolute_difference_in_changes_between_members_as_percent_of_their_mean_size": 55.3}, "LC-ωPBE-D3(BJ) against ωB97M-V": {"on_each_member's_sign": {"agree": 9, "disagree": 0, "too_close_to_tell": 1}, "on_each_pair's_order": {"agree": 34, "disagree": 0, "too_close_to_tell": 11}, "mean_difference": 3.55, "mean_absolute_difference_as_percent_of_the_mean_size": 13.9, "mean_absolute_difference_in_changes_between_members_as_percent_of_their_mean_size": 26.9}, "ωB97M-V in C-PCM against ωB97M-V": {"on_each_member's_sign": {"agree": 9, "disagree": 0, "too_close_to_tell": 1}, "on_each_pair's_order": {"agree": 33, "disagree": 0, "too_close_to_tell": 12}, "mean_difference": 0.38, "mean_absolute_difference_as_percent_of_the_mean_size": 9.2, "mean_absolute_difference_in_changes_between_members_as_percent_of_their_mean_size": 22.1}}}, {"quantity": "the free energy of the whole reaction with the neutral reagent, between separate molecules with no explicit water at 25 °C, in kJ/mol", "methods_and_checks": ["Each cluster is a free molecule, whose name gives the bond that breaks after a dash, or as atoms 1 and 2 of its SMILES, and one step's rate isn't a film's etch rate. The functionals' values are def2-TZVPD single points by PySCF 2.15.1, in SMD water unless another continuum is named, on B3LYP-D4's structures, which a learned potential proposed, and with B3LYP-D4's vibrations. Any CCSD(T) is Psi4 1.11's DLPNO, with MP2's correction to the basis limit and ωB97M-V's solvation. The separate reactants are the cluster alone, and the etchant with its waters, each at 1 mol/L but for water, which is pure.", "Against eight measured equilibria, ωB97M-V's net reactions are 28 kJ/mol (109%) too favourable for the four in which HF replaces a borate's OH, and 6 (47%) off on average for the rest.", {"for": ["HF"], "about": "Against the NBS tables (Wagman et al., J. Phys. Chem. Ref. Data 11, Suppl. 2, 1982), ωB97M-V in SMD hydrates a lone HF 14 kJ/mol (43%) too weakly, and a water 4 kJ/mol (16%) too strongly, which by itself makes the side with HF too high."}], "members": [{"member": "water", "ωB97M-V": 12.1, "PBE0-D3(BJ)": 14.3, "r²SCAN-D4": 12.2, "LC-ωPBE-D3(BJ)": 14.4, "CCSD(T)": 17.6, "ωB97M-V in C-PCM": 12.3}, {"member": "HF", "ωB97M-V": -30.3, "PBE0-D3(BJ)": -27.1, "r²SCAN-D4": -32.3, "LC-ωPBE-D3(BJ)": -30.6, "CCSD(T)": -24.0, "ωB97M-V in C-PCM": -25.7}, {"member": "H₃PO₄", "ωB97M-V": 6.8, "PBE0-D3(BJ)": 6.0, "r²SCAN-D4": 8.1, "LC-ωPBE-D3(BJ)": 4.1, "CCSD(T)": 8.1, "ωB97M-V in C-PCM": 15.3}, {"member": "HCl", "ωB97M-V": -17.9, "PBE0-D3(BJ)": -20.9, "r²SCAN-D4": -20.5, "LC-ωPBE-D3(BJ)": -14.0, "CCSD(T)": -20.0, "ωB97M-V in C-PCM": -11.9}, {"member": "H₂O₂, keeping its O–O bond", "ωB97M-V": 14.5, "PBE0-D3(BJ)": 17.5, "r²SCAN-D4": 4.9, "LC-ωPBE-D3(BJ)": 20.4, "CCSD(T)": 14.0, "ωB97M-V in C-PCM": 14.9}], "agreement": {"margin": 4.0, "all methods": {"on_each_member's_sign": {"agree": 5, "disagree": 0}, "on_each_pair's_order": {"agree": 6, "disagree": 1, "too_close_to_tell": 3}}, "PBE0-D3(BJ) against ωB97M-V": {"on_each_member's_sign": {"agree": 5, "disagree": 0}, "on_each_pair's_order": {"agree": 9, "disagree": 0, "too_close_to_tell": 1}, "mean_difference": 0.92, "mean_absolute_difference_as_percent_of_the_mean_size": 15.0, "mean_absolute_difference_in_changes_between_members_as_percent_of_their_mean_size": 13.5}, "r²SCAN-D4 against ωB97M-V": {"on_each_member's_sign": {"agree": 5, "disagree": 0}, "on_each_pair's_order": {"agree": 8, "disagree": 0, "too_close_to_tell": 2}, "mean_difference": -2.56, "mean_absolute_difference_as_percent_of_the_mean_size": 19.1, "mean_absolute_difference_in_changes_between_members_as_percent_of_their_mean_size": 20.5}, "LC-ωPBE-D3(BJ) against ωB97M-V": {"on_each_member's_sign": {"agree": 5, "disagree": 0}, "on_each_pair's_order": {"agree": 9, "disagree": 0, "too_close_to_tell": 1}, "mean_difference": 1.82, "mean_absolute_difference_as_percent_of_the_mean_size": 18.5, "mean_absolute_difference_in_changes_between_members_as_percent_of_their_mean_size": 17.9}, "CCSD(T) against ωB97M-V": {"on_each_member's_sign": {"agree": 5, "disagree": 0}, "on_each_pair's_order": {"agree": 8, "disagree": 0, "too_close_to_tell": 2}, "mean_difference": 2.1, "mean_absolute_difference_as_percent_of_the_mean_size": 19.2, "mean_absolute_difference_in_changes_between_members_as_percent_of_their_mean_size": 19.1}, "ωB97M-V in C-PCM against ωB97M-V": {"on_each_member's_sign": {"agree": 5, "disagree": 0}, "on_each_pair's_order": {"agree": 7, "disagree": 0, "too_close_to_tell": 3}, "mean_difference": 3.94, "mean_absolute_difference_as_percent_of_the_mean_size": 24.1, "mean_absolute_difference_in_changes_between_members_as_percent_of_their_mean_size": 18.6}}}]}